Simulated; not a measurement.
{"formula": "Ba3(BO3)As", "space_group": "P6_3/mmc", "property": "surface energy and band edges", "of": {"face": "(0 0 0 1)", "terminations": ["half a plane of Ba, with As at 1.42 Å beneath it as cut", "half a plane of Ba, with BaBO3 at 2.06 Å beneath it as cut"]}, "method": {"name": "r²SCAN on a slab", "program": "dft"}, "notes": ["The cut leaves half of one plane on each side, and a face that ends in a whole plane can have very different values.", "The cut breaks 9.4 Ba–As (3.48 to 3.50 Å) and 5.7 Ba–O (2.74 Å) bonds per nm², for the two new faces together.", "The slab's two sides differ, so its energy and stress are their means, and any pair of numbers is in the order of the terminations.", "The slab is bare and stoichiometric. A learned potential (PET-OMat) chose its cut.", "The remaining notes are on the crystal's structure and ground state.", "The gap in r²SCAN is typically 20 to 30% too narrow, by our tests."], "caution": "Some of these results are doubtful; see the notes after them.", "structure": {"cell": {"a": 5.534, "c": 13.914}, "sites": [["Ba", "2b", 0, 0, 0.25], ["Ba", "4f", "1/3", "2/3", 0.6021], ["B", "2c", "1/3", "2/3", 0.25], ["As", "2a", 0, 0, 0], ["O", "6h", 0.4782, 0.9564, 0.25]], "relaxed_in": "r²SCAN", "starting_structure": "a measured one from the Crystallography Open Database", "slab": {"atoms": 64, "thickness_A": 27.8, "surface_cell": {"a": 5.53, "b": 9.59, "gamma": 90.0}}}, "values": {"mean_surface_energy_J_per_m2": null, "ionisation_energy_eV": null, "electron_affinity_eV": null}, "ground_state": {"method": "r²SCAN", "program": "dft", "energy_above_hull_meV_per_atom": 0, "magnetic_order": "none"}, "notes_on_the_results": {"notes": ["As cut, the slab has an electric field inside, from a polar cut or from charge that passes between its sides, and it wasn't relaxed. Another termination of this face needn't have one. Such a field tilts a slab's levels, and makes its energy depend on its thickness. So its figures are unreliable, and none is given as a value."], "on_the_method": {"known_error": "None applies, since it gives no value."}}, "run_times": {"this_property": ["The learned potential PET-OMat, first guess at the structure, which DFT may not use (16 atoms): 8 s on 4 vCPUs (AMD EPYC).", "The learned potential PET-OMat, screening and relaxations of candidate slabs, 4 runs (at most 128 atoms): from 71 s (1 face) to 13 min (13 faces) on 16 vCPUs (AMD EPYC), summing to 21 min.", "r²SCAN relaxation in a fixed cell, 6 runs (cell with vacuum): from 31 s (32 atoms, 6 k-points, 7 steps) to 8.0 min (192 atoms, 4 k-points, 8 steps) on 16 vCPUs, summing to 16 min.", "r²SCAN single point, 18 runs: from 10 s (16 atoms, 500 k-points) to 8.0 min (96 atoms, 30 k-points, cell with vacuum) on 16 vCPUs (AMD EPYC), summing to 31 min.", "r²SCAN single point, 6 runs: from 11 s (16 atoms, 32 k-points) to 80 s (32 atoms, 16 k-points, cell with vacuum) on 4 vCPUs (AMD EPYC), summing to 3.4 min.", "r²SCAN single point with band energies, 3 runs (cell with vacuum): from 71 s (64 atoms, 18 k-points, bands at 18 k-points) to 8.5 min (192 atoms, 6 k-points, bands at 10 k-points) on 16 vCPUs (AMD EPYC), summing to 14 min.", "r²SCAN single point with band energies (16 atoms, 32 k-points, bands at 1 k-point): 10 s on 4 vCPUs (AMD EPYC).", "HSE06 single point with band energies (16 atoms, 32 k-points, bands at 1 k-point): 30 s on 16 vCPUs (AMD EPYC).", "HSE06 single point (80 atoms, 2 k-points, cell with vacuum): 1.7 h on 32 vCPUs (Intel Xeon).", "HSE06 single point (32 atoms, 6 k-points, cell with vacuum): 9.5 min on 16 vCPUs (AMD EPYC).", "HSE06 single point, out of memory (128 atoms, 2 k-points, cell with vacuum): 22 s on 16 vCPUs (AMD EPYC).", "Together these used 80 vCPU-hours.", "These runs were for 6 cuts of its faces together."]}}